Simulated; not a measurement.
{"formula": "Ag3SiTe4", "space_group": "I-42m", "property": "electric field gradients and quadrupole couplings", "method": {"name": "r²SCAN+rVV10", "program": "dft", "known_error": "In our tests on 74 crystals, 83 quadrupole couplings of various elements lay typically 10% from the measured ones, and within 25% four times in five, though small ones can be far off."}, "notes": ["The gradients are for atoms at rest. Vzz is the tensor's principal value of largest size. A site's number counts its element's sites in the structure's order.", "Spin–orbit coupling is left out, which can move the gradients at and beside Te. In our tests it moved some heavy elements' by next to nothing, and Bi's in Bi₂Se₃ by over half."], "caution": "Some of these results are doubtful; see the notes after them.", "values": {"sites": {"Ag1": {"Vzz_1e21_V_per_m2": 4.57, "asymmetry": 0.0, "Vzz_axis": "along c"}, "Ag2": {"Vzz_1e21_V_per_m2": -2.08, "asymmetry": 0.0, "Vzz_axis": "along c"}, "Si": {"Vzz_1e21_V_per_m2": 0.02}, "Te": {"Vzz_1e21_V_per_m2": 37.6, "asymmetry": 0.09}}}, "structure": {"cell": {"a": 6.213, "c": 12.415}, "sites": [["Ag", "2a", 0, 0, 0], ["Ag", "4d", 0, 0.5, 0.25], ["Si", "2b", 0, 0, 0.5], ["Te", "8i", 0.2339, 0.2339, 0.381]], "relaxed_in": "r²SCAN+rVV10", "starting_structure": "a calculated one from the Alexandria database"}, "ground_state": {"method": "r²SCAN+rVV10", "program": "dft", "energy_above_hull_meV_per_atom": 30, "magnetic_order": "none"}, "notes_on_the_results": {"notes": ["By Löwdin's projections, Ag1's d orbitals hold 9.86 electrons, and dxy + dx²−y² − (dxz + dyz)/2 − dz² is −0.01, with z along the axis of Vzz; Ag2's d orbitals hold 9.85 electrons, and dxy + dx²−y² − (dxz + dyz)/2 − dz² is +0.01, with z along the axis of Vzz. These counts move charge from anions to cations, so they compare only between sites with like neighbours, and to about 0.03 electron. A positive imbalance makes Vzz more positive, but uneven p orbitals, which aren't counted, often outweigh it.", "At Si and Te, a coarser mesh of k-points may change the gradient by up to a quarter, or by 0.04 × 10²¹ V/m² where it is small.", "At Si the asymmetry comes out as 0.00. Only Vzz is given as a value, and it shows only that the gradient is near zero, since in a metal so small a one may be mostly the k-mesh's noise."]}, "run_times": {"this_property": ["r²SCAN+rVV10 single point with electric field gradients, 2 runs (8 atoms): 16 s (800 k-points) and 24 s (2,025 k-points) on 16 vCPUs (AMD EPYC).", "r²SCAN+rVV10 single point (8 atoms, 392 k-points): 44 s on 4 vCPUs (AMD EPYC).", "Together these used 14 vCPU-minutes."]}}